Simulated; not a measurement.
{"formula": "Rh2ZrGa", "space_group": "Fm-3m", "property": "relaxed structure and formation energy", "method": {"name": "r²SCAN", "program": "dft", "known_error": "On alloys and other crystals with few anions or none in our tests, it missed measured formation enthalpies by 0.05 eV per atom and volumes by 1.5% on average. Its competing phases and elements may have used any of our builds. Put on one zero, their energies agreed within 0.13 meV per atom in nine of ten, but about one magnetic run in fifty ended in another state."}, "notes": ["A learned potential took the relaxation's first steps, and DFT finished it. No distortion of lower symmetry was looked for, except any that an order of spins or orbitals brings, so the crystal may be unstable against one.", "The hull is built from a list of measured and predicted phases of these elements, in the same method. Most of those were relaxed by a learned potential and then loosely by DFT, which in a few left the potential's cell as it was.", "In our tests the cohesive energies of 22 transition metals missed by 0.4 eV per atom on average, and a compound carries its elements' errors in proportion.", "The states at the Fermi level are averaged over about 0.1 eV.", "The formation energy is relative to fcc Rh, ω-Zr (lower in r²SCAN than its usual form) and α-Ga.", "The relaxed crystal is itself among the listed phases, one from the Materials Project."], "caution": "Some of these results are doubtful; see the notes after them.", "structure": {"cell": {"a": 6.291}, "sites": [["Rh", "8c", 0.25, 0.25, 0.25], ["Zr", "4a", 0, 0, 0], ["Ga", "4b", 0.5, 0.5, 0.5]], "relaxed_in": "r²SCAN", "before_relaxation": {"source": "a calculated one from the Materials Project", "space_group": "Fm-3m", "cell": {"a": 6.294}, "sites": [["Rh", "8c", 0.25, 0.25, 0.25], ["Zr", "4a", 0, 0, 0], ["Ga", "4b", 0.5, 0.5, 0.5]]}}, "values": {"formation_energy_eV_per_atom": -0.905, "energy_above_hull_meV_per_atom": 40, "cohesive_energy_eV_per_atom": 5.76, "band_gap_eV": 0.0, "states_at_fermi_level_per_eV_per_atom": 0.79, "unenhanced_sommerfeld_coefficient_mJ_per_K2_per_mol_of_atoms": 1.87, "density_g_per_cm3": 9.79, "volume_Å3_per_atom": 15.56, "magnetic_order": "ferromagnetic", "kind_of_order_is_decided_in_this_method": false, "net_moment_μB_per_formula_unit": 0.3, "dimensions_of_bonding": 3, "is_polar": false, "nearest_neighbours_Å": {"Rh–Ga": 2.72, "Rh–Zr": 2.72}, "neighbours": {"Rh": "4 Ga at 2.72 Å, 4 Zr at 2.72 Å and 6 Rh at 3.15 Å", "Zr": "8 Rh at 2.72 Å and 6 Ga at 3.15 Å", "Ga": "8 Rh at 2.72 Å and 6 Zr at 3.15 Å"}, "lowest_mixture_of_other_formulas": [{"formula": "Zr2Rh5Ga", "space_group": "Pbam", "share_of_atoms": 0.471, "formation_energy_eV_per_atom": -0.903, "structure_is_from": "Alexandria"}, {"formula": "ZrRhGa", "space_group": "P-62m", "share_of_atoms": 0.353, "formation_energy_eV_per_atom": -0.9, "structure_is_from": "the Materials Project"}, {"formula": "ZrRh6Ga5", "space_group": "Cmmm", "share_of_atoms": 0.176, "formation_energy_eV_per_atom": -0.794, "structure_is_from": "Alexandria"}], "energy_above_that_mixture_meV_per_atom": -23}, "notes_on_the_results": {"notes": ["The crystal lies 40 meV per atom above another structure of this formula, one from OQMD in space group I4/mmm. That structure has a formation energy of −0.945 eV per atom and 15.5 Å³ per atom, and is listed with 4 atoms in its primitive cell. On its own mesh of k-points, that structure's gap is zero in r²SCAN.", "The magnetic order is undecided, since the lowest states are too close to rank with confidence. DFT often gives a metal weak moments that the real one lacks, so this one's may not be real."]}, "run_times": {"relaxation_and_ground_state": ["The learned potential PET-MAD, first guess at the structure, which DFT may not use (4 atoms): 12 s on 4 vCPUs (AMD EPYC).", "r²SCAN single point, 9 runs: from 5 s (4 atoms, 5×5×5 k-mesh, spin-polarised) to 24 s (8 atoms, 256 k-points, spin-polarised, light settings) on 4 vCPUs (Intel Xeon), summing to 96 s.", "r²SCAN relaxation, 3 runs (4 atoms, 4 steps): from 8 s (15×15×15 k-mesh) to 13 s (9×9×9 k-mesh, spin-polarised) on 4 vCPUs (Intel Xeon), summing to 31 s.", "r²SCAN relaxation (4 atoms, 15×15×15 k-mesh, spin-polarised, 4 steps): 13 s on 16 vCPUs (Intel Xeon).", "r²SCAN single point with band energies (4 atoms, 15×15×15 k-mesh, bands at 132 k-points, spin-polarised): 22 s on 4 vCPUs (Intel Xeon).", "Together these used 14 vCPU-minutes."]}}